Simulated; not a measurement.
{"material": "R-3m PtTe(0001) on Cmcm ZrTe₅(010)", "family": "joints between two conductors", "design": {"substrate": "ZrTe5", "film": "PtTe", "fit": 1}, "method": "One abrupt interface between two stoichiometric slabs in vacuum, at 0 K, with the film strained to the substrate. Indices are on the axes of each space group's standard setting. Each crystal was relaxed beforehand in r²SCAN+rVV10 in VASP. The learned potential PET-MAD ranked its faces and endings, and with D3 chose the arrangement, and but for magnetic metals and some other magnets set the film's thinning and inner displacements and each slab's far face, which DFT holds as they are. r²SCAN+rVV10 in our DFT code (PAW, 480 eV, dipole correction) relaxed up to 6 Å on each side of the interface, and the same atoms of each slab alone, for up to three pairs of endings. The values are those of the pair with the highest work of separation less the cost of its two cuts, which is the potential's less what the bare slabs gain in DFT.", "check_against_measurements": {"summary": "The works were compared with published values for 30 pairs. The 6 pairs of solid elements, whose values rest on estimated surface energies, were 0.27 J/m² off (root mean square), but the 24 of a metal on a carbide, nitride or boride, mostly measured as liquid drops and then raised by 28% (the median by which the solid metals' calculated surface energies exceed their liquids' measured surface tensions), were 1.3 J/m² too high on average, and their differences hardly beat predicting none (1.15 against 1.26 J/m²). The work functions of 41 faces, nearly all of elements, were 0.31 eV off, and 0.11 eV too low on average. Works between other compounds, and the distance, are unchecked. About a fifth of the library was added after this comparison: most of its magnets, ordered alloys and semimetals, every crystal of over 24 atoms, and those with Pr, Nd or a noble gas.", "properties": {"work of separation": {"bar": "missed, with an error in a change of 1.18 J/m², against a bar of 0.45 and 1.44 for predicting no change", "least_change_taken_as_resolved": "1.45 J/m²"}, "contact potential": {"bar": "missed, with an error in a change of 0.41 eV, against a bar of 0.30 and 0.82 for predicting no change", "least_change_taken_as_resolved": "0.45 eV"}}}, "warnings": ["Nothing tests how far the two crystals would react in time, or whether this interface could be grown. Other faces, endings or oxygen contents can give very different values."], "caution": "Some of these results are doubtful; see the notes after them.", "substrate": {"formula": "ZrTe5", "space_group": "Cmcm", "lattice_lengths_A": [4.016, 14.85, 13.684], "face": "(010)", "cells_in_the_ending": 1, "outer_planes_before_relaxing": "Te₂, ZrTe at 1.6 Å, Te₂ at 2.1 Å", "on_the_relaxed_bare_face": "each element's outermost atom lies at a depth of 0.0 Å for Te and 1.7 Å for Zr", "bare_work_function_eV": 4.51}, "film": {"formula": "PtTe", "space_group": "R-3m", "lattice_lengths_A": [3.96, 3.96, 20.328], "face": "(0001)", "cells_in_the_ending": 1, "outer_planes_before_relaxing": "Te, Pt at 1.2 Å, Pt at 2.7 Å", "on_the_relaxed_bare_face": "each element's outermost atom lies at a depth of 0.0 Å for Te and 1.2 Å for Pt", "note": "The lattice lengths are the unstrained crystal's, and the bare levels the strained film's.", "bare_work_function_eV": 4.8}, "fit": "4 cells of PtTe(0001) on 1 of ZrTe₅(010), with [1-210] along [100], in 55.0 Å² and 56 atoms; the film is strained by +1.4% and −0.2% in the plane and −0.6% along its normal", "values": {"work_of_separation_J_per_m2": 0.24, "shortest_distance_across_A": 3.72, "contact_potential_eV": 0.29}, "standard_errors": {"contact_potential_eV": 0.12}, "definitions": {"work_of_separation_J_per_m2": "The energy to part the interface into two relaxed slabs, with the film still strained.", "shortest_distance_across_A": "The shortest distance between an atom of the substrate and one of the film.", "contact_potential_eV": "The film's work function less the substrate's, on the bare faces that join.", "standard_errors": "Rough allowances for tied endings, a field in a slab, charge in r²SCAN's bands or a semimetal's gap on the k-mesh. They aren't statistical, and leave out the method's own error."}, "search": ["the learned potential PET-MAD, with D3's dispersion, relaxed 32 placings, and has a work of separation of 0.30 J/m² for this one", "ZrTe₅ ends, before relaxing and in one cell of its face, in Te₂, ZrTe at 1.6 Å, Te₂ at 2.1 Å", "PtTe ends, before relaxing and in one cell of its face, in Te, Pt at 1.2 Å, Pt at 2.7 Å"], "other_endings": [], "bonding": "shortest distance across 3.72 Å (Te–Te, the film's atom first); contacts within 1.17 times their covalent radii and 0.7 Å of both atoms' shortest: none", "structure": {"cell_A": [[4.016, 0.0, 0.0], [0.0, 13.684, 0.0], [0.0, 0.0, 40.32]], "symbols": "Te Te Te Zr Te Te Te Te Zr Te Te Te Te Te Te Zr Te Te Te Te Zr Te Te Te Te Pt Pt Te Te Pt Pt Te Te Pt Pt Te Te Pt Pt Te Te Pt Pt Te Te Pt Pt Te Te Pt Pt Te Te Pt Pt Te", "substrate_atoms": 24, "positions_from_the_learned_potential_A": [[2.0, 2.04, 7.07], [2.0, 4.79, 7.06], [4.01, 10.27, 8.47], [4.01, 3.42, 8.76], [2.0, 7.71, 9.16], [2.0, 12.81, 9.16], [4.01, 5.96, 10.33], [4.01, 0.89, 10.34], [2.01, 10.26, 10.7], [2.0, 3.43, 10.99], [4.02, 11.64, 12.39], [4.02, 8.88, 12.39], [0.0, 2.04, 14.44], [0.0, 4.8, 14.44], [2.01, 10.38, 15.73], [2.01, 3.43, 16.14], [0.0, 7.74, 16.39], [4.02, 12.85, 16.49], [2.01, 6.0, 17.62], [2.01, 0.9, 17.72], [0.01, 10.28, 17.93], [0.0, 3.53, 18.38], [2.02, 11.61, 19.66], [2.02, 8.86, 19.57], [2.03, 2.45, 33.26], [0.02, 3.57, 32.04], [2.03, 4.7, 30.56], [0.02, 5.82, 29.32], [0.01, 3.54, 26.61], [2.02, 4.66, 25.37], [2.02, 2.38, 23.88], [0.01, 3.5, 22.66], [0.02, 12.71, 33.26], [2.03, 0.15, 32.04], [0.02, 1.28, 30.56], [2.03, 2.4, 29.32], [2.02, 0.13, 26.59], [0.01, 1.25, 25.35], [0.01, 12.63, 23.88], [2.02, 0.08, 22.67], [2.03, 9.29, 33.26], [0.02, 10.42, 32.04], [2.03, 11.54, 30.56], [0.02, 12.66, 29.32], [0.02, 10.39, 26.61], [2.02, 11.51, 25.36], [2.02, 9.2, 23.93], [0.01, 10.31, 22.71], [0.02, 5.87, 33.26], [2.03, 6.99, 32.04], [0.02, 8.12, 30.56], [2.03, 9.24, 29.32], [2.02, 6.95, 26.63], [0.01, 8.07, 25.4], [0.01, 5.79, 23.9], [2.02, 6.91, 22.69]], "relaxed_positions_A": [[2.0, 2.04, 7.07], [2.0, 4.79, 7.06], [4.01, 10.27, 8.47], [4.01, 3.42, 8.76], [2.0, 7.71, 9.16], [2.0, 12.81, 9.16], [4.01, 5.96, 10.33], [4.01, 0.89, 10.34], [2.01, 10.26, 10.7], [2.0, 3.43, 10.99], [4.02, 11.64, 12.39], [4.02, 8.88, 12.39], [0.0, 2.04, 14.44], [0.0, 4.8, 14.44], [2.01, 10.33, 15.74], [2.01, 3.43, 16.13], [0.0, 7.74, 16.4], [4.02, 12.86, 16.51], [2.01, 5.99, 17.62], [2.01, 0.93, 17.72], [0.01, 10.27, 17.94], [0.0, 3.48, 18.38], [2.02, 11.6, 19.68], [2.02, 8.85, 19.57], [2.02, 2.45, 33.34], [0.02, 3.58, 32.12], [2.02, 4.7, 30.64], [0.01, 5.82, 29.41], [0.01, 3.55, 26.62], [2.02, 4.66, 25.4], [2.02, 2.39, 23.91], [0.01, 3.49, 22.69], [0.02, 12.72, 33.34], [2.02, 0.15, 32.12], [0.01, 1.28, 30.64], [2.02, 2.4, 29.41], [2.02, 0.14, 26.59], [0.01, 1.25, 25.37], [0.01, 12.64, 23.91], [2.02, 0.09, 22.7], [2.02, 9.3, 33.34], [0.02, 10.42, 32.12], [2.02, 11.54, 30.64], [0.01, 12.66, 29.41], [0.01, 10.39, 26.62], [2.02, 11.5, 25.39], [2.02, 9.19, 23.95], [0.01, 10.31, 22.76], [0.02, 5.87, 33.34], [2.02, 7.0, 32.12], [0.01, 8.12, 30.64], [2.02, 9.24, 29.41], [2.02, 6.96, 26.64], [0.01, 8.07, 25.42], [0.01, 5.78, 23.94], [2.02, 6.89, 22.73]], "largest_force_eV_per_A": 0.05}, "notes_on_the_results": {"warnings": ["ZrTe₅ has few states at its Fermi level, which its faces, strain or doping can therefore move, and it's calculated without spin–orbit coupling. On this k-mesh its slab shows a gap of 0.24 eV, within which that level is unsure, and the standard errors allow half of it."]}, "run_times": ["structure search with the learned potential PET-MAD and D3 (56 atoms): 82 s on 16 vCPUs (AMD EPYC).", "r²SCAN+rVV10 relaxation of a slab in our DFT code, 3 runs (24 to 56 atoms): 40 to 151 s each on 16 vCPUs (Intel Xeon).", "r²SCAN+rVV10 single point of a slab in our DFT code, 3 runs (24 to 56 atoms): 119 to 431 s each on 16 vCPUs (Intel Xeon)."]}